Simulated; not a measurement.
{"material": "amorphous Ti₀.₆Nb₀.₄O₂.₂ on 4H-SiC", "family": "amorphous insulators on GaN and silicon carbide", "design": {"channel": "4H-SiC", "host": "Ti", "guest": "Nb", "share": 0.4, "nitrogen": 0}, "what": "one periodic stack of amorphous Ti₀.₆Nb₀.₄O₂.₂ and 4H-SiC(0001), with two interfaces", "formula": "Nb12Ti18C120H24O78Si120", "method": "Quenched from the melt with the learned potential PET-MAD, and partly relaxed in r²SCAN with the channel's inner planes held. The barriers use this stack's line-up, HSE06 edges for the channel, and dielectric-dependent PBE0 edges for the vibrating glass. The channel is two mirrored halves, whose backs are capped with hydrogen and face each other across a gap.", "check_against_measurements": {"summary": "Barriers for holes were compared with 18 photoemission values from three groups, mostly of simple oxides on GaN. A change of insulator within one group's values was 0.63 eV off, against 1.03 eV for predicting no change, but among the metal oxides alone it was hardly better than predicting no change. Barriers for electrons failed the same check (1.6 eV off, no better than no change), and oxynitrides, the interface's own dipole and the other properties are unchecked.", "properties": {"barrier for holes": {"bar": "missed, with an error in a change of 0.63 eV, where 0.5 was allowed and predicting no change gives 1.03", "least_change_taken_as_resolved": "0.65 eV"}}, "failed": {"barrier for electrons": "an error in a change of 1.63 eV, against a bar of 0.50 and 1.60 for predicting no change"}}, "known_limit": "Against 12 measured cases on GaN and SiC, ten of this method's conduction edges were within about 0.8 eV, as often high as low. MgO's was about 3 eV too low, and that of an oxide of Al and Ti 1.5 eV too high. So a change in the barrier for electrons between insulators was no better than predicting none.", "caveats": ["By our own rule, a cell is partly crystallised if its cations' strongest Bragg peak is over half a perfect crystal's. Glassy ones have 0.15 to 0.4 of it, and some lie between.", "The hybrid's gaps of these glasses can miss those of real films by about 2 eV either way. Silica's is 9.9 eV against a measured 8.9 (Afanas'ev and Stesmans, 2000), and MgO's barriers on GaN are 2.3 eV for holes and 0.1 for electrons, against a measured 1.2 and 2.8 (Supardan and colleagues, 2019)."], "quench_ps": 14.4, "partly_crystallised": false, "strongest_bragg_peak_of_the_cations": 0.264, "barriers_ev": {"electrons": -0.327, "holes": 2.186}, "r2scan_gap_at_one_k_point_ev": 1.955, "largest_force_left_ev_angstrom": 0.119, "structure_from_learned_potential": {"lattice_angstrom": [[9.228, 5.328, 0.0], [-9.228, 5.328, 0.0], [0.0, 0.0, 45.473]], "sites_fractional": [["Si", 0.9993, 0.4994, 0.6016], ["Si", 0.1625, 0.8282, 0.6028], ["Si", 0.9995, 0.9963, 0.6042], ["Si", 0.1615, 0.3304, 0.6025], ["Si", 0.331, 0.6654, 0.6022], ["Si", 0.3331, 0.1695, 0.6026], ["Si", 0.4971, 0.4997, 0.6017], ["Si", 0.6618, 0.829, 0.6029], ["Si", 0.5024, 0.0026, 0.6027], ["Si", 0.6659, 0.3343, 0.603], ["Si", 0.8315, 0.6657, 0.6032], ["Si", 0.8298, 0.1677, 0.6035], ["C", 0.1661, 0.6651, 0.588], ["C", 0.3317, 0.9998, 0.5903], ["C", 0.1642, 0.1653, 0.5891], ["C", 0.3291, 0.4976, 0.5885], ["C", 0.4978, 0.8331, 0.5888], ["C", 0.4998, 0.3343, 0.5887], ["C", 0.6652, 0.6653, 0.5887], ["C", 0.831, 0.9989, 0.5907], ["C", 0.6661, 0.1686, 0.5883], ["C", 0.8322, 0.5001, 0.5889], ["C", 0.9977, 0.831, 0.5887], ["C", 0.9973, 0.3313, 0.5886], ["Si", 0.1666, 0.6664, 0.547], ["Si", 0.3329, 1.0, 0.5479], ["Si", 0.166, 0.1662, 0.5476], ["Si", 0.3323, 0.4994, 0.5472], ["Si", 0.4996, 0.8334, 0.5474], ["Si", 0.5002, 0.3335, 0.5473], ["Si", 0.6667, 0.6666, 0.5473], ["Si", 0.8329, 0.9998, 0.5482], ["Si", 0.6668, 0.1672, 0.5473], ["Si", 0.833, 0.5001, 0.5474], ["Si", 0.9994, 0.8328, 0.5475], ["Si", 0.9995, 0.3327, 0.5473], ["C", 0.1667, 0.5, 0.5336], ["C", 0.3333, 0.8333, 0.5336], ["C", 0.1667, 1.0, 0.5336], ["C", 0.3333, 0.3333, 0.5336], ["C", 0.5, 0.6667, 0.5336], ["C", 0.5, 0.1667, 0.5336], ["C", 0.6667, 0.5, 0.5336], ["C", 0.8333, 0.8333, 0.5336], ["C", 0.6667, 1.0, 0.5336], ["C", 0.8333, 0.3333, 0.5336], ["C", 0.0, 0.6667, 0.5336], ["C", 0.0, 0.1667, 0.5336], ["Si", 0.1667, 0.5, 0.4919], ["Si", 0.3333, 0.8333, 0.4919], ["Si", 0.1667, 1.0, 0.4919], ["Si", 0.3333, 0.3333, 0.4919], ["Si", 0.5, 0.6667, 0.4919], ["Si", 0.5, 0.1667, 0.4919], ["Si", 0.6667, 0.5, 0.4919], ["Si", 0.8333, 0.8333, 0.4919], ["Si", 0.6667, 1.0, 0.4919], ["Si", 0.8333, 0.3333, 0.4919], ["Si", 0.0, 0.6667, 0.4919], ["Si", 0.0, 0.1667, 0.4919], ["C", 0.1667, 0.6667, 0.478], ["C", 0.3333, 0.0, 0.478], ["C", 0.1667, 0.1667, 0.478], ["C", 0.3333, 0.5, 0.478], ["C", 0.5, 0.8333, 0.478], ["C", 0.5, 0.3333, 0.478], ["C", 0.6667, 0.6667, 0.478], ["C", 0.8333, 0.0, 0.478], ["C", 0.6667, 0.1667, 0.478], ["C", 0.8333, 0.5, 0.478], ["C", 0.0, 0.8333, 0.478], ["C", 0.0, 0.3333, 0.478], ["Si", 0.1667, 0.6667, 0.4365], ["Si", 0.3333, 0.0, 0.4365], ["Si", 0.1667, 0.1667, 0.4365], ["Si", 0.3333, 0.5, 0.4365], ["Si", 0.5, 0.8333, 0.4365], ["Si", 0.5, 0.3333, 0.4365], ["Si", 0.6667, 0.6667, 0.4365], ["Si", 0.8333, 0.0, 0.4365], ["Si", 0.6667, 0.1667, 0.4365], ["Si", 0.8333, 0.5, 0.4365], ["Si", 0.0, 0.8333, 0.4365], ["Si", 0.0, 0.3333, 0.4365], ["C", 1.0, 0.5, 0.4228], ["C", 0.1667, 0.8333, 0.4228], ["C", 0.0, 0.0, 0.4228], ["C", 0.1667, 0.3333, 0.4228], ["C", 0.3333, 0.6667, 0.4228], ["C", 0.3333, 0.1667, 0.4228], ["C", 0.5, 0.5, 0.4228], ["C", 0.6667, 0.8333, 0.4228], ["C", 0.5, 1.0, 0.4228], ["C", 0.6667, 0.3333, 0.4228], ["C", 0.8333, 0.6667, 0.4228], ["C", 0.8333, 0.1667, 0.4228], ["Si", 1.0, 0.5, 0.3812], ["Si", 0.1667, 0.8333, 0.3812], ["Si", 0.0, 0.0, 0.3812], ["Si", 0.1667, 0.3333, 0.3812], ["Si", 0.3333, 0.6667, 0.3812], ["Si", 0.3333, 0.1667, 0.3812], ["Si", 0.5, 0.5, 0.3812], ["Si", 0.6667, 0.8333, 0.3812], ["Si", 0.5, 1.0, 0.3812], ["Si", 0.6667, 0.3333, 0.3812], ["Si", 0.8333, 0.6667, 0.3812], ["Si", 0.8333, 0.1667, 0.3812], ["C", 0.1667, 0.6667, 0.3673], ["C", 0.3333, 0.0, 0.3673], ["C", 0.1667, 0.1667, 0.3673], ["C", 0.3333, 0.5, 0.3673], ["C", 0.5, 0.8333, 0.3673], ["C", 0.5, 0.3333, 0.3673], ["C", 0.6667, 0.6667, 0.3673], ["C", 0.8333, 0.0, 0.3673], ["C", 0.6667, 0.1667, 0.3673], ["C", 0.8333, 0.5, 0.3673], ["C", 0.0, 0.8333, 0.3673], ["C", 0.0, 0.3333, 0.3673], ["H", 0.1667, 0.6667, 0.3438], ["H", 0.3333, 0.0, 0.3438], ["H", 0.1667, 0.1667, 0.3438], ["H", 0.3333, 0.5, 0.3438], ["H", 0.5, 0.8333, 0.3438], ["H", 0.5, 0.3333, 0.3438], ["H", 0.6667, 0.6667, 0.3438], ["H", 0.8333, 0.0, 0.3438], ["H", 0.6667, 0.1667, 0.3438], ["H", 0.8333, 0.5, 0.3438], ["H", 0.0, 0.8333, 0.3438], ["H", 0.0, 0.3333, 0.3438], ["Si", 0.0027, 0.5063, 0.9996], ["Si", 0.1687, 0.8369, 0.9996], ["Si", 0.0027, 0.0083, 0.999], ["Si", 0.1728, 0.3383, 0.9994], ["Si", 0.3369, 0.6696, 0.0006], ["Si", 0.3394, 0.1745, 0.9997], ["Si", 0.5037, 0.5052, 0.0002], ["Si", 0.6672, 0.8358, 0.9992], ["Si", 0.5033, 0.0085, 0.9996], ["Si", 0.6723, 0.3395, 0.0005], ["Si", 0.8385, 0.672, 0.9994], ["Si", 0.8384, 0.1732, 0.9993], ["C", 0.1695, 0.6705, 0.0136], ["C", 0.3347, 0.0045, 0.0131], ["C", 0.1706, 0.1711, 0.0135], ["C", 0.3365, 0.5028, 0.0144], ["C", 0.5026, 0.8394, 0.0133], ["C", 0.5051, 0.3391, 0.0141], ["C", 0.6709, 0.6711, 0.0132], ["C", 0.8341, 0.0039, 0.0128], ["C", 0.6717, 0.1719, 0.0138], ["C", 0.837, 0.5056, 0.0141], ["C", 0.0029, 0.8401, 0.013], ["C", 0.0051, 0.3392, 0.013], ["Si", 0.1669, 0.6671, 0.0552], ["Si", 0.3333, 0.0006, 0.055], ["Si", 0.1674, 0.1672, 0.0551], ["Si", 0.3335, 0.5, 0.0555], ["Si", 0.5006, 0.8347, 0.055], ["Si", 0.5008, 0.3343, 0.0554], ["Si", 0.6675, 0.6674, 0.055], ["Si", 0.8332, 0.0005, 0.0548], ["Si", 0.6677, 0.1673, 0.0553], ["Si", 0.8338, 0.5009, 0.0554], ["Si", 0.0005, 0.8348, 0.0549], ["Si", 0.001, 0.3345, 0.0549], ["C", 0.1667, 0.5, 0.0691], ["C", 0.3333, 0.8333, 0.0691], ["C", 0.1667, 1.0, 0.0691], ["C", 0.3333, 0.3333, 0.0691], ["C", 0.5, 0.6667, 0.0691], ["C", 0.5, 0.1667, 0.0691], ["C", 0.6667, 0.5, 0.0691], ["C", 0.8333, 0.8333, 0.0691], ["C", 0.6667, 1.0, 0.0691], ["C", 0.8333, 0.3333, 0.0691], ["C", 0.0, 0.6667, 0.0691], ["C", 0.0, 0.1667, 0.0691], ["Si", 0.1667, 0.5, 0.1107], ["Si", 0.3333, 0.8333, 0.1107], ["Si", 0.1667, 1.0, 0.1107], ["Si", 0.3333, 0.3333, 0.1107], ["Si", 0.5, 0.6667, 0.1107], ["Si", 0.5, 0.1667, 0.1107], ["Si", 0.6667, 0.5, 0.1107], ["Si", 0.8333, 0.8333, 0.1107], ["Si", 0.6667, 1.0, 0.1107], ["Si", 0.8333, 0.3333, 0.1107], ["Si", 0.0, 0.6667, 0.1107], ["Si", 0.0, 0.1667, 0.1107], ["C", 0.1667, 0.6667, 0.1246], ["C", 0.3333, 0.0, 0.1246], ["C", 0.1667, 0.1667, 0.1246], ["C", 0.3333, 0.5, 0.1246], ["C", 0.5, 0.8333, 0.1246], ["C", 0.5, 0.3333, 0.1246], ["C", 0.6667, 0.6667, 0.1246], ["C", 0.8333, 0.0, 0.1246], ["C", 0.6667, 0.1667, 0.1246], ["C", 0.8333, 0.5, 0.1246], ["C", 0.0, 0.8333, 0.1246], ["C", 0.0, 0.3333, 0.1246], ["Si", 0.1667, 0.6667, 0.1661], ["Si", 0.3333, 0.0, 0.1661], ["Si", 0.1667, 0.1667, 0.1661], ["Si", 0.3333, 0.5, 0.1661], ["Si", 0.5, 0.8333, 0.1661], ["Si", 0.5, 0.3333, 0.1661], ["Si", 0.6667, 0.6667, 0.1661], ["Si", 0.8333, 0.0, 0.1661], ["Si", 0.6667, 0.1667, 0.1661], ["Si", 0.8333, 0.5, 0.1661], ["Si", 0.0, 0.8333, 0.1661], ["Si", 0.0, 0.3333, 0.1661], ["C", 1.0, 0.5, 0.1798], ["C", 0.1667, 0.8333, 0.1798], ["C", 0.0, 0.0, 0.1798], ["C", 0.1667, 0.3333, 0.1798], ["C", 0.3333, 0.6667, 0.1798], ["C", 0.3333, 0.1667, 0.1798], ["C", 0.5, 0.5, 0.1798], ["C", 0.6667, 0.8333, 0.1798], ["C", 0.5, 1.0, 0.1798], ["C", 0.6667, 0.3333, 0.1798], ["C", 0.8333, 0.6667, 0.1798], ["C", 0.8333, 0.1667, 0.1798], ["Si", 1.0, 0.5, 0.2215], ["Si", 0.1667, 0.8333, 0.2215], ["Si", 0.0, 0.0, 0.2215], ["Si", 0.1667, 0.3333, 0.2215], ["Si", 0.3333, 0.6667, 0.2215], ["Si", 0.3333, 0.1667, 0.2215], ["Si", 0.5, 0.5, 0.2215], ["Si", 0.6667, 0.8333, 0.2215], ["Si", 0.5, 1.0, 0.2215], ["Si", 0.6667, 0.3333, 0.2215], ["Si", 0.8333, 0.6667, 0.2215], ["Si", 0.8333, 0.1667, 0.2215], ["C", 0.1667, 0.6667, 0.2354], ["C", 0.3333, 0.0, 0.2354], ["C", 0.1667, 0.1667, 0.2354], ["C", 0.3333, 0.5, 0.2354], ["C", 0.5, 0.8333, 0.2354], ["C", 0.5, 0.3333, 0.2354], ["C", 0.6667, 0.6667, 0.2354], ["C", 0.8333, 0.0, 0.2354], ["C", 0.6667, 0.1667, 0.2354], ["C", 0.8333, 0.5, 0.2354], ["C", 0.0, 0.8333, 0.2354], ["C", 0.0, 0.3333, 0.2354], ["H", 0.1667, 0.6667, 0.2589], ["H", 0.3333, 0.0, 0.2589], ["H", 0.1667, 0.1667, 0.2589], ["H", 0.3333, 0.5, 0.2589], ["H", 0.5, 0.8333, 0.2589], ["H", 0.5, 0.3333, 0.2589], ["H", 0.6667, 0.6667, 0.2589], ["H", 0.8333, 0.0, 0.2589], ["H", 0.6667, 0.1667, 0.2589], ["H", 0.8333, 0.5, 0.2589], ["H", 0.0, 0.8333, 0.2589], ["H", 0.0, 0.3333, 0.2589], ["O", 0.675, 0.6438, 0.7458], ["O", 0.3492, 0.6628, 0.9653], ["O", 0.4814, 0.502, 0.6378], ["Ti", 0.9774, 0.3419, 0.6675], ["O", 0.9757, 0.4064, 0.8042], ["O", 0.8265, 0.6607, 0.6394], ["O", 0.3044, 0.7873, 0.6869], ["O", 0.1542, 0.8193, 0.9636], ["O", 0.5292, 0.0216, 0.6381], ["O", 0.874, 0.1594, 0.856], ["O", 0.9952, 0.8236, 0.9116], ["Ti", 0.7805, 0.5027, 0.6689], ["O", 0.3866, 0.4876, 0.686], ["O", 0.8103, 0.3384, 0.6821], ["Ti", 0.6214, 0.8993, 0.7217], ["O", 0.4566, 0.3048, 0.9132], ["Nb", 0.2954, 0.5652, 0.8377], ["Nb", 0.0136, 0.856, 0.8724], ["O", 0.3383, 0.1941, 0.6383], ["O", 0.992, 0.2076, 0.6923], ["O", 0.2029, 0.3403, 0.8245], ["O", 0.5704, 0.7409, 0.6982], ["Nb", 0.3765, 0.8815, 0.8875], ["O", 0.164, 0.7016, 0.9055], ["Ti", 0.4853, 0.6627, 0.6608], ["Ti", 0.6459, 0.1511, 0.6667], ["O", 0.3088, 0.0396, 0.743], ["O", 0.9888, 0.329, 0.9173], ["O", 0.6794, 0.2211, 0.9171], ["Ti", 0.5198, 0.1802, 0.9391], ["O", 0.9905, 0.514, 0.9634], ["O", 0.6746, 0.0382, 0.6947], ["Ti", 0.0348, 0.5633, 0.883], ["O", 0.1902, 0.21, 0.9148], ["O", 0.9951, 0.676, 0.8582], ["Ti", 0.7317, 0.6045, 0.7798], ["O", 0.4464, 0.5334, 0.8428], ["O", 0.4439, 0.8786, 0.7334], ["Ti", 0.4115, 0.3594, 0.821], ["O", 0.4079, 0.2507, 0.8529], ["Nb", 0.0058, 0.1698, 0.9336], ["O", 0.1245, 0.1961, 0.7489], ["Ti", 0.3578, 0.3641, 0.9375], ["O", 0.6512, 0.8191, 0.9632], ["O", 0.096, 0.4611, 0.8572], ["O", 0.6753, 0.908, 0.8302], ["Nb", 0.3325, 0.9626, 0.7064], ["O", 0.1156, 0.4974, 0.685], ["O", 0.8638, 0.5532, 0.7698], ["O", 0.3337, 0.6614, 0.6387], ["O", 0.1131, 0.0687, 0.8679], ["O", 0.8279, 0.186, 0.6393], ["Nb", 0.4958, 0.7045, 0.9355], ["O", 0.8585, 0.6752, 0.9634], ["O", 0.1646, 0.6399, 0.7562], ["Ti", 0.5276, 0.5388, 0.7205], ["O", 0.6527, 0.5099, 0.6907], ["O", 0.4631, 0.3638, 0.7365], ["O", 0.8921, 0.5148, 0.912], ["O", 0.0063, 0.9847, 0.6393], ["Ti", 0.844, 0.3468, 0.9359], ["Nb", 0.998, 0.2699, 0.8271], ["Ti", 0.9934, 0.4935, 0.7682], ["O", 0.1812, 0.3311, 0.9631], ["O", 0.0058, 0.4979, 0.6374], ["O", 0.8794, 0.872, 0.694], ["O", 0.3192, 0.6382, 0.8007], ["O", 0.5688, 0.9833, 0.8746], ["O", 0.3862, 0.523, 0.9161], ["O", 0.8738, 0.0414, 0.9071], ["Nb", 0.3002, 0.1453, 0.8853], ["O", 0.9994, 0.0325, 0.9633], ["Nb", 0.9619, 0.1788, 0.7322], ["O", 0.911, 0.1204, 0.798], ["Nb", 0.7345, 0.9462, 0.8745], ["O", 0.8179, 0.7928, 0.7951], ["O", 0.4971, 0.5095, 0.964], ["Ti", 0.139, 0.6667, 0.6678], ["O", 0.5068, 0.0379, 0.9642], ["O", 0.8574, 0.1925, 0.9629], ["O", 0.364, 0.2006, 0.9639], ["O", 0.3343, 0.2357, 0.7898], ["Nb", 0.7471, 0.9201, 0.7936], ["Ti", 0.9776, 0.8464, 0.6698], ["O", 0.2565, 0.2049, 0.6973], ["O", 0.3784, 0.0466, 0.9111], ["Ti", 0.0062, 0.6913, 0.9402], ["O", 0.6678, 0.3388, 0.6391], ["O", 0.1501, 0.3216, 0.6396], ["O", 0.3345, 0.7306, 0.8594], ["O", 0.4317, 0.8279, 0.9218], ["O", 0.7994, 0.003, 0.7452], ["O", 0.6307, 0.7921, 0.8999], ["O", 0.4849, 0.1236, 0.6881], ["O", 0.6794, 0.3366, 0.9643], ["O", 0.845, 0.8521, 0.8605], ["O", 0.9407, 0.3329, 0.7445], ["Ti", 0.363, 0.7035, 0.7606], ["Ti", 0.305, 0.2044, 0.7507], ["O", 0.1637, 0.9297, 0.6901], ["O", 0.5754, 0.8282, 0.7718], ["O", 0.5876, 0.4711, 0.8029], ["O", 0.1504, 0.8019, 0.6379], ["O", 0.6336, 0.7988, 0.6384], ["Nb", 0.2961, 0.3067, 0.6654], ["O", 0.39, 0.5777, 0.7423], ["O", 0.244, 0.9415, 0.8679], ["O", 0.9662, 0.6489, 0.683]]}, "structure_after_r2scan": {"lattice_angstrom": [[9.228, 5.328, 0.0], [-9.228, 5.328, 0.0], [0.0, 0.0, 45.473]], "sites_fractional": [["Si", 0.9979, 0.497, 0.6015], ["Si", 0.1617, 0.8262, 0.6029], ["Si", 0.9985, 0.9939, 0.604], ["Si", 0.1604, 0.3282, 0.6023], ["Si", 0.3301, 0.6637, 0.6021], ["Si", 0.332, 0.1672, 0.6026], ["Si", 0.4964, 0.4979, 0.6016], ["Si", 0.6611, 0.8272, 0.6028], ["Si", 0.5012, 0.0006, 0.6026], ["Si", 0.6644, 0.3318, 0.6028], ["Si", 0.8307, 0.6634, 0.603], ["Si", 0.8287, 0.1652, 0.6033], ["C", 0.165, 0.6631, 0.5883], ["C", 0.3307, 0.9977, 0.5904], ["C", 0.1632, 0.1634, 0.5892], ["C", 0.3285, 0.4962, 0.5887], ["C", 0.4971, 0.8315, 0.589], ["C", 0.4989, 0.3324, 0.5887], ["C", 0.6647, 0.6637, 0.5888], ["C", 0.8304, 0.9971, 0.5909], ["C", 0.6651, 0.1666, 0.5884], ["C", 0.8311, 0.4978, 0.589], ["C", 0.997, 0.8291, 0.5888], ["C", 0.9964, 0.3295, 0.5887], ["Si", 0.1665, 0.6661, 0.5471], ["Si", 0.3327, 0.9996, 0.5479], ["Si", 0.1658, 0.1659, 0.5475], ["Si", 0.3321, 0.4991, 0.5472], ["Si", 0.4994, 0.8331, 0.5474], ["Si", 0.5001, 0.3333, 0.5472], ["Si", 0.6667, 0.6662, 0.5473], ["Si", 0.8327, 0.9993, 0.5482], ["Si", 0.6666, 0.1669, 0.5472], ["Si", 0.8328, 0.4997, 0.5474], ["Si", 0.9993, 0.8324, 0.5475], ["Si", 0.9993, 0.3324, 0.5472], ["C", 0.1667, 0.5, 0.5336], ["C", 0.3333, 0.8333, 0.5336], ["C", 0.1667, 1.0, 0.5336], ["C", 0.3333, 0.3333, 0.5336], ["C", 0.5, 0.6667, 0.5336], ["C", 0.5, 0.1667, 0.5336], ["C", 0.6667, 0.5, 0.5336], ["C", 0.8333, 0.8333, 0.5336], ["C", 0.6667, 1.0, 0.5336], ["C", 0.8333, 0.3333, 0.5336], ["C", 0.0, 0.6667, 0.5336], ["C", 0.0, 0.1667, 0.5336], ["Si", 0.1667, 0.5, 0.4919], ["Si", 0.3333, 0.8333, 0.4919], ["Si", 0.1667, 1.0, 0.4919], ["Si", 0.3333, 0.3333, 0.4919], ["Si", 0.5, 0.6667, 0.4919], ["Si", 0.5, 0.1667, 0.4919], ["Si", 0.6667, 0.5, 0.4919], ["Si", 0.8333, 0.8333, 0.4919], ["Si", 0.6667, 1.0, 0.4919], ["Si", 0.8333, 0.3333, 0.4919], ["Si", 0.0, 0.6667, 0.4919], ["Si", 0.0, 0.1667, 0.4919], ["C", 0.1667, 0.6667, 0.478], ["C", 0.3333, 0.0, 0.478], ["C", 0.1667, 0.1667, 0.478], ["C", 0.3333, 0.5, 0.478], ["C", 0.5, 0.8333, 0.478], ["C", 0.5, 0.3333, 0.478], ["C", 0.6667, 0.6667, 0.478], ["C", 0.8333, 0.0, 0.478], ["C", 0.6667, 0.1667, 0.478], ["C", 0.8333, 0.5, 0.478], ["C", 0.0, 0.8333, 0.478], ["C", 0.0, 0.3333, 0.478], ["Si", 0.1667, 0.6667, 0.4365], ["Si", 0.3333, 0.0, 0.4365], ["Si", 0.1667, 0.1667, 0.4365], ["Si", 0.3333, 0.5, 0.4365], ["Si", 0.5, 0.8333, 0.4365], ["Si", 0.5, 0.3333, 0.4365], ["Si", 0.6667, 0.6667, 0.4365], ["Si", 0.8333, 0.0, 0.4365], ["Si", 0.6667, 0.1667, 0.4365], ["Si", 0.8333, 0.5, 0.4365], ["Si", 0.0, 0.8333, 0.4365], ["Si", 0.0, 0.3333, 0.4365], ["C", 1.0, 0.5, 0.4228], ["C", 0.1667, 0.8333, 0.4228], ["C", 0.0, 0.0, 0.4228], ["C", 0.1667, 0.3333, 0.4228], ["C", 0.3333, 0.6667, 0.4228], ["C", 0.3333, 0.1667, 0.4228], ["C", 0.5, 0.5, 0.4228], ["C", 0.6667, 0.8333, 0.4228], ["C", 0.5, 1.0, 0.4228], ["C", 0.6667, 0.3333, 0.4228], ["C", 0.8333, 0.6667, 0.4228], ["C", 0.8333, 0.1667, 0.4228], ["Si", 1.0, 0.5, 0.3812], ["Si", 0.1667, 0.8333, 0.3812], ["Si", 0.0, 0.0, 0.3812], ["Si", 0.1667, 0.3333, 0.3812], ["Si", 0.3333, 0.6667, 0.3812], ["Si", 0.3333, 0.1667, 0.3812], ["Si", 0.5, 0.5, 0.3812], ["Si", 0.6667, 0.8333, 0.3812], ["Si", 0.5, 1.0, 0.3812], ["Si", 0.6667, 0.3333, 0.3812], ["Si", 0.8333, 0.6667, 0.3812], ["Si", 0.8333, 0.1667, 0.3812], ["C", 0.1667, 0.6667, 0.3673], ["C", 0.3333, 0.0, 0.3673], ["C", 0.1667, 0.1667, 0.3673], ["C", 0.3333, 0.5, 0.3673], ["C", 0.5, 0.8333, 0.3673], ["C", 0.5, 0.3333, 0.3673], ["C", 0.6667, 0.6667, 0.3673], ["C", 0.8333, 0.0, 0.3673], ["C", 0.6667, 0.1667, 0.3673], ["C", 0.8333, 0.5, 0.3673], ["C", 0.0, 0.8333, 0.3673], ["C", 0.0, 0.3333, 0.3673], ["H", 0.1667, 0.6667, 0.3438], ["H", 0.3333, 0.0, 0.3438], ["H", 0.1667, 0.1667, 0.3438], ["H", 0.3333, 0.5, 0.3438], ["H", 0.5, 0.8333, 0.3438], ["H", 0.5, 0.3333, 0.3438], ["H", 0.6667, 0.6667, 0.3438], ["H", 0.8333, 0.0, 0.3438], ["H", 0.6667, 0.1667, 0.3438], ["H", 0.8333, 0.5, 0.3438], ["H", 0.0, 0.8333, 0.3438], ["H", 0.0, 0.3333, 0.3438], ["Si", 0.0013, 0.5032, 0.0], ["Si", 0.1674, 0.834, 0.9998], ["Si", 0.0015, 0.0053, 0.9994], ["Si", 0.1716, 0.3354, 0.9996], ["Si", 0.3354, 0.667, 0.0009], ["Si", 0.3382, 0.1717, 1.0], ["Si", 0.5023, 0.5024, 0.0005], ["Si", 0.6659, 0.8328, 0.9995], ["Si", 0.502, 0.0053, 1.0], ["Si", 0.6708, 0.3366, 0.0007], ["Si", 0.8371, 0.6692, 0.9999], ["Si", 0.837, 0.1702, 0.9997], ["C", 0.1685, 0.6681, 0.0137], ["C", 0.3335, 0.0019, 0.0132], ["C", 0.1696, 0.1686, 0.0136], ["C", 0.3353, 0.5006, 0.0144], ["C", 0.5015, 0.837, 0.0134], ["C", 0.5041, 0.3368, 0.0141], ["C", 0.6697, 0.6685, 0.0133], ["C", 0.8329, 0.0012, 0.0129], ["C", 0.6705, 0.1694, 0.0139], ["C", 0.8356, 0.5027, 0.0142], ["C", 0.0019, 0.8378, 0.0132], ["C", 0.0041, 0.3366, 0.0131], ["Si", 0.1668, 0.6666, 0.0553], ["Si", 0.3328, 0.0001, 0.0551], ["Si", 0.1673, 0.1668, 0.0551], ["Si", 0.3333, 0.4995, 0.0555], ["Si", 0.5004, 0.8343, 0.0551], ["Si", 0.5007, 0.3341, 0.0554], ["Si", 0.6673, 0.6668, 0.0551], ["Si", 0.8328, 1.0, 0.0549], ["Si", 0.6675, 0.1669, 0.0553], ["Si", 0.8335, 0.5003, 0.0555], ["Si", 0.0003, 0.8344, 0.055], ["Si", 0.0009, 0.3341, 0.055], ["C", 0.1667, 0.5, 0.0691], ["C", 0.3333, 0.8333, 0.0691], ["C", 0.1667, 1.0, 0.0691], ["C", 0.3333, 0.3333, 0.0691], ["C", 0.5, 0.6667, 0.0691], ["C", 0.5, 0.1667, 0.0691], ["C", 0.6667, 0.5, 0.0691], ["C", 0.8333, 0.8333, 0.0691], ["C", 0.6667, 1.0, 0.0691], ["C", 0.8333, 0.3333, 0.0691], ["C", 0.0, 0.6667, 0.0691], ["C", 0.0, 0.1667, 0.0691], ["Si", 0.1667, 0.5, 0.1107], ["Si", 0.3333, 0.8333, 0.1107], ["Si", 0.1667, 1.0, 0.1107], ["Si", 0.3333, 0.3333, 0.1107], ["Si", 0.5, 0.6667, 0.1107], ["Si", 0.5, 0.1667, 0.1107], ["Si", 0.6667, 0.5, 0.1107], ["Si", 0.8333, 0.8333, 0.1107], ["Si", 0.6667, 1.0, 0.1107], ["Si", 0.8333, 0.3333, 0.1107], ["Si", 0.0, 0.6667, 0.1107], ["Si", 0.0, 0.1667, 0.1107], ["C", 0.1667, 0.6667, 0.1246], ["C", 0.3333, 0.0, 0.1246], ["C", 0.1667, 0.1667, 0.1246], ["C", 0.3333, 0.5, 0.1246], ["C", 0.5, 0.8333, 0.1246], ["C", 0.5, 0.3333, 0.1246], ["C", 0.6667, 0.6667, 0.1246], ["C", 0.8333, 0.0, 0.1246], ["C", 0.6667, 0.1667, 0.1246], ["C", 0.8333, 0.5, 0.1246], ["C", 0.0, 0.8333, 0.1246], ["C", 0.0, 0.3333, 0.1246], ["Si", 0.1667, 0.6667, 0.1661], ["Si", 0.3333, 0.0, 0.1661], ["Si", 0.1667, 0.1667, 0.1661], ["Si", 0.3333, 0.5, 0.1661], ["Si", 0.5, 0.8333, 0.1661], ["Si", 0.5, 0.3333, 0.1661], ["Si", 0.6667, 0.6667, 0.1661], ["Si", 0.8333, 0.0, 0.1661], ["Si", 0.6667, 0.1667, 0.1661], ["Si", 0.8333, 0.5, 0.1661], ["Si", 0.0, 0.8333, 0.1661], ["Si", 0.0, 0.3333, 0.1661], ["C", 1.0, 0.5, 0.1798], ["C", 0.1667, 0.8333, 0.1798], ["C", 0.0, 0.0, 0.1798], ["C", 0.1667, 0.3333, 0.1798], ["C", 0.3333, 0.6667, 0.1798], ["C", 0.3333, 0.1667, 0.1798], ["C", 0.5, 0.5, 0.1798], ["C", 0.6667, 0.8333, 0.1798], ["C", 0.5, 1.0, 0.1798], ["C", 0.6667, 0.3333, 0.1798], ["C", 0.8333, 0.6667, 0.1798], ["C", 0.8333, 0.1667, 0.1798], ["Si", 1.0, 0.5, 0.2215], ["Si", 0.1667, 0.8333, 0.2215], ["Si", 0.0, 0.0, 0.2215], ["Si", 0.1667, 0.3333, 0.2215], ["Si", 0.3333, 0.6667, 0.2215], ["Si", 0.3333, 0.1667, 0.2215], ["Si", 0.5, 0.5, 0.2215], ["Si", 0.6667, 0.8333, 0.2215], ["Si", 0.5, 1.0, 0.2215], ["Si", 0.6667, 0.3333, 0.2215], ["Si", 0.8333, 0.6667, 0.2215], ["Si", 0.8333, 0.1667, 0.2215], ["C", 0.1667, 0.6667, 0.2354], ["C", 0.3333, 0.0, 0.2354], ["C", 0.1667, 0.1667, 0.2354], ["C", 0.3333, 0.5, 0.2354], ["C", 0.5, 0.8333, 0.2354], ["C", 0.5, 0.3333, 0.2354], ["C", 0.6667, 0.6667, 0.2354], ["C", 0.8333, 0.0, 0.2354], ["C", 0.6667, 0.1667, 0.2354], ["C", 0.8333, 0.5, 0.2354], ["C", 0.0, 0.8333, 0.2354], ["C", 0.0, 0.3333, 0.2354], ["H", 0.1667, 0.6667, 0.2589], ["H", 0.3333, 0.0, 0.2589], ["H", 0.1667, 0.1667, 0.2589], ["H", 0.3333, 0.5, 0.2589], ["H", 0.5, 0.8333, 0.2589], ["H", 0.5, 0.3333, 0.2589], ["H", 0.6667, 0.6667, 0.2589], ["H", 0.8333, 0.0, 0.2589], ["H", 0.6667, 0.1667, 0.2589], ["H", 0.8333, 0.5, 0.2589], ["H", 0.0, 0.8333, 0.2589], ["H", 0.0, 0.3333, 0.2589], ["O", 0.6715, 0.639, 0.7459], ["O", 0.3458, 0.6576, 0.9655], ["O", 0.4803, 0.4986, 0.6378], ["Ti", 0.9744, 0.3348, 0.667], ["O", 0.9716, 0.3938, 0.8042], ["O", 0.8268, 0.6568, 0.6395], ["O", 0.3033, 0.7841, 0.6871], ["O", 0.1518, 0.8144, 0.9638], ["O", 0.5256, 0.0179, 0.6382], ["O", 0.8684, 0.1464, 0.8562], ["O", 0.9917, 0.8129, 0.9121], ["Ti", 0.783, 0.4993, 0.6686], ["O", 0.3892, 0.4849, 0.6861], ["O", 0.8097, 0.335, 0.6824], ["Ti", 0.613, 0.8938, 0.7208], ["O", 0.4516, 0.2941, 0.9132], ["Nb", 0.2886, 0.5524, 0.8383], ["Nb", 0.0098, 0.8422, 0.8728], ["O", 0.3374, 0.1893, 0.6384], ["O", 0.9808, 0.1961, 0.692], ["O", 0.1953, 0.3232, 0.8244], ["O", 0.5676, 0.7362, 0.6978], ["Nb", 0.3715, 0.8686, 0.8884], ["O", 0.1625, 0.6897, 0.9064], ["Ti", 0.4847, 0.6598, 0.6604], ["Ti", 0.6408, 0.1504, 0.666], ["O", 0.3061, 0.0344, 0.7429], ["O", 0.9871, 0.3236, 0.9179], ["O", 0.6765, 0.2125, 0.9175], ["Ti", 0.5159, 0.1721, 0.9395], ["O", 0.9888, 0.5091, 0.9638], ["O", 0.6674, 0.0344, 0.6945], ["Ti", 0.0321, 0.5506, 0.884], ["O", 0.1856, 0.2004, 0.9154], ["O", 0.9916, 0.662, 0.8592], ["Ti", 0.7214, 0.5911, 0.7796], ["O", 0.4354, 0.5147, 0.844], ["O", 0.438, 0.8719, 0.7341], ["Ti", 0.4, 0.344, 0.821], ["O", 0.4015, 0.2351, 0.8527], ["Nb", 0.0027, 0.1625, 0.9343], ["O", 0.1138, 0.1809, 0.7483], ["Ti", 0.3535, 0.3558, 0.9378], ["O", 0.6487, 0.8139, 0.9636], ["O", 0.0913, 0.4477, 0.8577], ["O", 0.671, 0.8935, 0.8315], ["Nb", 0.3312, 0.9601, 0.7059], ["O", 0.1159, 0.4906, 0.6846], ["O", 0.8506, 0.5344, 0.7702], ["O", 0.3309, 0.6584, 0.639], ["O", 0.1076, 0.0568, 0.8689], ["O", 0.8258, 0.1831, 0.6393], ["Nb", 0.493, 0.6946, 0.9367], ["O", 0.8554, 0.6698, 0.9638], ["O", 0.1549, 0.6246, 0.7572], ["Ti", 0.5266, 0.5309, 0.7198], ["O", 0.654, 0.5045, 0.6912], ["O", 0.458, 0.358, 0.7371], ["O", 0.8886, 0.5072, 0.9127], ["O", 0.005, 0.9816, 0.6393], ["Ti", 0.8402, 0.3394, 0.9364], ["Nb", 0.9915, 0.2553, 0.827], ["Ti", 0.9834, 0.4783, 0.7683], ["O", 0.1794, 0.3263, 0.9632], ["O", 0.0019, 0.4936, 0.6376], ["O", 0.8756, 0.8604, 0.6932], ["O", 0.3114, 0.6209, 0.801], ["O", 0.5645, 0.9705, 0.8757], ["O", 0.3815, 0.5147, 0.9164], ["O", 0.87, 0.0339, 0.9079], ["Nb", 0.2956, 0.1339, 0.8856], ["O", 0.9979, 0.0274, 0.9636], ["Nb", 0.951, 0.1638, 0.7317], ["O", 0.9008, 0.1048, 0.7983], ["Nb", 0.7312, 0.9343, 0.8752], ["O", 0.8075, 0.7758, 0.7962], ["O", 0.4945, 0.5045, 0.9641], ["Ti", 0.1401, 0.661, 0.6673], ["O", 0.504, 0.0314, 0.9645], ["O", 0.8549, 0.1871, 0.9633], ["O", 0.362, 0.1952, 0.9641], ["O", 0.3246, 0.2206, 0.7896], ["Nb", 0.7371, 0.904, 0.7943], ["Ti", 0.9774, 0.8412, 0.6688], ["O", 0.2513, 0.205, 0.6967], ["O", 0.3757, 0.0367, 0.9113], ["Ti", 0.0026, 0.6833, 0.9412], ["O", 0.6657, 0.3335, 0.6393], ["O", 0.1486, 0.3191, 0.6397], ["O", 0.3303, 0.7174, 0.8603], ["O", 0.4312, 0.8209, 0.9227], ["O", 0.7871, 0.9884, 0.745], ["O", 0.6272, 0.7822, 0.9009], ["O", 0.4819, 0.1249, 0.6879], ["O", 0.6763, 0.3312, 0.9643], ["O", 0.8403, 0.8388, 0.8618], ["O", 0.9312, 0.3175, 0.7445], ["Ti", 0.3562, 0.6932, 0.7609], ["Ti", 0.2982, 0.1961, 0.7504], ["O", 0.1629, 0.9277, 0.6901], ["O", 0.5627, 0.8169, 0.7742], ["O", 0.5746, 0.4597, 0.8024], ["O", 0.148, 0.7981, 0.6382], ["O", 0.6328, 0.7962, 0.6385], ["Nb", 0.2964, 0.3047, 0.6645], ["O", 0.3885, 0.5736, 0.7421], ["O", 0.2383, 0.9298, 0.8687], ["O", 0.968, 0.643, 0.683]]}, "definitions": "The barrier for holes is the channel's valence edge less the insulator's, and that for electrons is the insulator's conduction edge less the channel's. By our own rule, the glass's valence edge passes over one filled level for every 20 anions, which in oxides usually puts it 0.2 to 0.7 eV under the highest, and with nitrogen can put it further. Its conduction edge passes over up to as many empty levels that are spread over fewer than ten atoms.", "run_times": ["r²SCAN and HSE06 on the channel's crystal (8 atoms): 8 s on 16 vCPUs (Intel Xeon).", "melt, quench and vibrations of the glass with PET-MAD, 6 runs (96 atoms): 1,550 to 1,651 s each on 4 vCPUs (AMD EPYC).", "r²SCAN relaxation of the glass in the DFT code, 6 runs (96 atoms): 234 to 542 s each on 16 vCPUs (AMD EPYC).", "levels of the glass in the DFT code, once with HSE06 and twice with dielectric-dependent PBE0, 6 runs (96 atoms): 279 to 1,022 s each on 16 vCPUs (AMD EPYC, Intel Xeon).", "melt and quench of the insulator on the channel with PET-MAD, 10 runs (276 atoms): 1,375 to 1,771 s each on 16 vCPUs (AMD EPYC).", "r²SCAN relaxation of the stack in the DFT code, 10 runs (372 atoms): 291 to 764 s each on 16 vCPUs (Intel Xeon)."]}